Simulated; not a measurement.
{"formula": "AlSn4", "space_group": "P2/c", "property": "orbital make-up of the electronic states", "method": {"name": "r²SCAN, with Löwdin's projections of the states", "program": "our DFT code", "known_error": "In our tests on 61 crystals, our DFT code and VASP agreed within 0.05 eV on a centre and 1 point on a share nine times in ten, but another choice of orbitals often changes a share by 10 to 60% of itself, and typically moves a centre by 0.1 eV, or by 0.3 for an early metal's d and 0.7 for a metal's p."}, "notes": ["Our DFT code projects the states on free atoms' orbitals, made orthogonal by Löwdin's method, and our own script averages over energy, so counts and shares are approximate.", "A shell's centre is the mean energy of the middle 80% of its filled states, over all its element's atoms, and its marks are the means around their 10% and 90% points. Its count includes its share of the bonds, so a formally empty shell has one too.", "Energies are from the Fermi level, and states are counted down to −17 eV. A shell may have gaps between its marks, so its centre is a mean and needn't be a level. Weight in a distant band can pull a mark far out, and the centre too.", "Densities of states are of both spins, and are converged to about 5%, except beside narrow peaks and in dips. Those at the Fermi level are averaged over about 0.1 eV, so beside a steep edge they take in its tail.", "The rest of the states lies in shells that aren't named, such as most elements' outer s, or in no orbital, as between the atoms.", "These states are calculated without spin–orbit coupling, which would split Sn 5p.", "The remaining notes are on the crystal's structure and ground state.", "r²SCAN puts grey tin, the reference for Sn, about 0.1 eV per atom too far below white tin, the metal (against the real difference in Mehl et al., arXiv:2010.07168). So a metal's formation energy can be about 0.1 eV too high for each Sn atom, as our fit to measured intermetallics also finds, with a wide scatter. That changes its energy above the hull only where elemental Sn is a competing phase."], "caution": "The crystal's structure or ground state is in some doubt; see the notes after the results.", "values": {"filled_shells": {"Al 3p": {"electrons_per_atom": 2.1, "centre_eV": -4.4, "lower_mark_eV": -9.2, "upper_mark_eV": -1.0}, "Sn 5s": {"electrons_per_atom": 1.6, "centre_eV": -6.8, "lower_mark_eV": -10.0, "upper_mark_eV": -2.0}, "Sn 5p": {"electrons_per_atom": 2.4, "centre_eV": -3.24, "lower_mark_eV": -8.2, "upper_mark_eV": -0.6}}, "states_at_the_fermi_level_per_eV_per_atom": 0.46, "mean_states_per_eV_per_atom_in_ranges_from_the_fermi_level": {"−1.5 to 0 eV": 0.46, "−0.3 to 0 eV": 0.43, "0 to 0.3 eV": 0.49, "0 to 1.5 eV": 0.5}, "shares_at_the_fermi_level_percent": {"Sn 5p": 70, "Sn 5s": 14, "Al 3p": 8, "the rest": 8}, "states_at_the_fermi_level_per_eV_per_atom_of_its_element": {"Al 3p": 0.18, "Sn 5s": 0.082, "Sn 5p": 0.41}}, "structure": {"cell": {"a": 6.913, "b": 6.448, "c": 6.478, "beta": 114.96}, "sites": [["Al", "2e", 0, 0.2309, 0.25], ["Sn", "4g", 0.2618, 0.4461, 0.6699], ["Sn", "4g", 0.2939, 0.084, 0.0158]], "relaxed_in": "r²SCAN", "starting_structure": "a calculated one from the Alexandria database"}, "ground_state": {"method": "r²SCAN", "program": "our DFT code", "energy_above_hull_meV_per_atom": 199, "magnetic_order": "none"}, "notes_on_the_results": {"notes": ["Within 1.5 eV of the Fermi level the density of states, per eV and atom and averaged over about 0.1 eV, is highest (0.56) at +0.35 eV. Within 1.5 eV of the Fermi level it is lowest (0.40) at −0.35 eV.", "The remaining notes are on the crystal's structure and ground state.", "Started from a learned potential's guess instead, DFT relaxes the crystal into another form, with space group C2/m and 27.42 Å³ per atom, which is 18 meV per atom lower, and which the energy above the hull doesn't count."]}, "run_times": {"this_property": ["Our DFT code, r²SCAN single point with density of states (10 atoms, 6×6×6 k-mesh, 1,210-point k-mesh for the density of states): 42 s on 16 vCPUs (Intel Xeon)."]}}